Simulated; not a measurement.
{"formula": "NbV4Mo3", "space_group": "Pmmm", "property": "electric field gradients and quadrupole couplings", "method": {"name": "r²SCAN", "program": "dft", "known_error": "In our tests on 74 crystals, 83 quadrupole couplings of various elements lay typically 10% from the measured ones, and within 25% four times in five, though small ones can be far off."}, "notes": ["The gradients are for atoms at rest. Vzz is the tensor's principal value of largest size. A coupling is the size of eQVzz/h, for the isotope's tabulated quadrupole moment Q (Stone, IAEA, INDC(NDS)-0833, 2021). A site's number counts its element's sites in the structure's order."], "caution": "Some of these results are doubtful; see the notes after them.", "structure": {"cell": {"a": 3.078, "b": 4.339, "c": 8.753}, "sites": [["Nb", "1a", 0, 0, 0], ["V", "1f", 0.5, 0.5, 0], ["V", "1h", 0.5, 0.5, 0.5], ["V", "2s", 0.5, 0, 0.2594], ["Mo", "1c", 0, 0, 0.5], ["Mo", "2r", 0, 0.5, 0.251]], "relaxed_in": "r²SCAN", "starting_structure": "a calculated one from the Alexandria database"}, "values": {"sites": {"Nb": {"Vzz_1e21_V_per_m2": -2.41, "asymmetry": 0.51, "Vzz_axis": "along c", "isotope": "93Nb", "quadrupole_coupling_size_MHz": 18.6, "highest_NQR_line_MHz": 3.04}, "V1": {"Vzz_1e21_V_per_m2": 1.8, "asymmetry": 0.45, "isotope": "51V", "quadrupole_coupling_size_MHz": 2.26, "highest_NQR_line_MHz": 0.474}, "V2": {"Vzz_1e21_V_per_m2": 0.46, "asymmetry": 0.63, "isotope": "51V", "quadrupole_coupling_size_MHz": 0.577, "highest_NQR_line_MHz": 0.118}, "V3": {"Vzz_1e21_V_per_m2": 0.64, "asymmetry": 0.97, "isotope": "51V", "quadrupole_coupling_size_MHz": 0.808, "highest_NQR_line_MHz": 0.156}, "Mo1": {"Vzz_1e21_V_per_m2": 1.27, "asymmetry": 0.39, "isotope": "95Mo", "quadrupole_coupling_size_MHz": 0.674, "highest_NQR_line_MHz": 0.197}, "Mo2": {"Vzz_1e21_V_per_m2": null}}}, "ground_state": {"method": "r²SCAN", "program": "dft", "energy_above_hull_meV_per_atom": 42, "magnetic_order": "none"}, "notes_on_the_results": {"notes": ["In 10²¹ V/m², Vzz comes out as −0.43 (asymmetry 0.37) at Mo2. That isn't given as a value, since it changes much with the k-points.", "By Löwdin's projections, Nb's d orbitals hold 4.51 electrons, and dxy + dx²−y² − (dxz + dyz)/2 − dz² is +0.07, with z along the axis of Vzz. These counts move charge from anions to cations, so they compare only between sites with like neighbours, and to about 0.03 electron. A positive imbalance makes Vzz more positive, but uneven p orbitals, which aren't counted, often outweigh it.", "At V1, V2, V3 and Mo1, a coarser mesh of k-points may change the gradient by up to a quarter, or by 0.04 × 10²¹ V/m² where it is small.", "Where the asymmetry is near 1, Vzz's sign and axis say little."]}, "run_times": {"this_property": ["r²SCAN single point with electric field gradients, 2 runs (8 atoms): 14 s (1,584 k-points) and 25 s (3,328 k-points) on 16 vCPUs (AMD EPYC).", "r²SCAN single point (8 atoms, 704 k-points): 33 s on 4 vCPUs (AMD EPYC).", "Together these used 13 vCPU-minutes."]}}